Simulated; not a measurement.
{"formula": "SrC2O2N2", "space_group": "R3c", "property": "infrared spectrum", "method": {"name": "r²SCAN, from the harmonic vibrations at Γ and the Born charges", "program": "dft", "known_error": "In our tests of r²SCAN on 200 measured infrared and Raman lines of 41 crystals, half of the frequencies were within 1.6% and nine in ten within 7%, soft ones worst, but no intensity was compared with a measurement."}, "notes": ["By symmetry, the optical modes are 20A1 + 41E, seen in both Raman and infrared spectra; and 21A2, seen in neither.", "Only a few kinds of bond are examined in naming a mode's motion, so it may also stretch others.", "The lines are at their harmonic, transverse frequencies. Stability away from Γ wasn't calculated. Intensities are areas, averaged over directions and for a mole of the formula as it's written. A relative one has the largest as 100, and is null where symmetry forbids the line. Brackets give the direction of the field that is absorbed. Only the main shares of the kinetic energy are given.", "The remaining notes are on the crystal's structure and ground state.", "The gap in r²SCAN is typically 20 to 30% too narrow, by our tests."], "caution": "Some of these results are doubtful; see the notes after them.", "structure": {"cell": {"a": 11.914, "c": 12.56}, "sites": [["Sr", "18b", 0.0049, 0.3573, 0], ["C", "18b", 0.1204, 0.022, 0.1416], ["C", "18b", 0.1263, 0.0423, 0.8811], ["O", "18b", 0.141, 0.4278, 0.8132], ["O", "18b", 0.1704, 0.4175, 0.5421], ["N", "18b", 0.023, 0.1247, 0.6405], ["N", "18b", 0.0442, 0.1306, 0.3827]], "relaxed_in": "r²SCAN", "starting_structure": "a measured one from the Crystallography Open Database"}, "values": {"infrared_active_lines": 61, "strongest_line_cm-1": 1506, "its_intensity_km_per_mol": 993, "total_intensity_km_per_mol": 4994, "highest_polar_longitudinal_frequency_cm-1": 1601, "lines": [{"frequency_cm-1": 40, "symmetry": "E (⊥ c)", "relative_intensity": 0, "raman_active": true, "kinetic_energy": "Sr 49%, O 32%"}, {"frequency_cm-1": 65, "symmetry": "E (⊥ c)", "relative_intensity": 0, "raman_active": true, "kinetic_energy": "Sr 55%, O 25%"}, {"frequency_cm-1": 77, "symmetry": "A2", "relative_intensity": null, "raman_active": false, "kinetic_energy": "Sr 84%"}, {"frequency_cm-1": 86, "symmetry": "A1 (∥ c)", "relative_intensity": 7, "raman_active": true, "kinetic_energy": "Sr 47%, N 21%, O 17%"}, {"frequency_cm-1": 100, "symmetry": "E (⊥ c)", "relative_intensity": 1, "raman_active": true, "kinetic_energy": "Sr 74%"}, {"frequency_cm-1": 101, "symmetry": "A1 (∥ c)", "relative_intensity": 0, "raman_active": true, "kinetic_energy": "Sr 61%, O 27%"}, {"frequency_cm-1": 114, "symmetry": "A2", "relative_intensity": null, "raman_active": false, "kinetic_energy": "O 50%, Sr 21%, N 15%"}, {"frequency_cm-1": 117, "symmetry": "E (⊥ c)", "relative_intensity": 0, "raman_active": true, "kinetic_energy": "Sr 70%"}, {"frequency_cm-1": 120, "symmetry": "A2", "relative_intensity": null, "raman_active": false, "kinetic_energy": "Sr 52%, O 33%"}, {"frequency_cm-1": 120, "symmetry": "A1 (∥ c)", "relative_intensity": 0, "raman_active": true, "kinetic_energy": "O 43%, Sr 37%"}, {"frequency_cm-1": 125, "symmetry": "E (⊥ c)", "relative_intensity": 0, "raman_active": true, "kinetic_energy": "Sr 67%"}, {"frequency_cm-1": 134, "symmetry": "E (⊥ c)", "relative_intensity": 1, "raman_active": true, "kinetic_energy": "Sr 41%, O 26%, N 24%"}, {"frequency_cm-1": 144, "symmetry": "A1 (∥ c)", "relative_intensity": 0, "raman_active": true, "kinetic_energy": "Sr 69%, O 22%"}, {"frequency_cm-1": 147, "symmetry": "A2", "relative_intensity": null, "raman_active": false, "kinetic_energy": "O 31%, N 28%, C 24%", "motion": "shifts C₃O₃N₃ groups"}, {"frequency_cm-1": 152, "symmetry": "E (⊥ c)", "relative_intensity": 0, "raman_active": true, "kinetic_energy": "N 36%, O 33%, C 20%", "motion": "shifts C₃O₃N₃ groups"}, {"frequency_cm-1": 165, "symmetry": "E (⊥ c)", "relative_intensity": 0, "raman_active": true, "kinetic_energy": "N 34%, O 27%, Sr 25%"}, {"frequency_cm-1": 169, "symmetry": "E (⊥ c)", "relative_intensity": 13, "raman_active": true, "kinetic_energy": "Sr 41%, O 36%"}, {"frequency_cm-1": 170, "symmetry": "A2", "relative_intensity": null, "raman_active": false, "kinetic_energy": "Sr 71%"}, {"frequency_cm-1": 177, "symmetry": "A1 (∥ c)", "relative_intensity": 0, "raman_active": true, "kinetic_energy": "O 37%, N 25%, Sr 22%"}, {"frequency_cm-1": 183, "symmetry": "E (⊥ c)", "relative_intensity": 2, "raman_active": true, "kinetic_energy": "Sr 50%, O 26%"}, {"frequency_cm-1": 183, "symmetry": "A2", "relative_intensity": null, "raman_active": false, "kinetic_energy": "Sr 45%, O 21%, N 20%"}, {"frequency_cm-1": 199, "symmetry": "E (⊥ c)", "relative_intensity": 16, "raman_active": true, "kinetic_energy": "N 39%, Sr 29%, O 19%"}, {"frequency_cm-1": 204, "symmetry": "E (⊥ c)", "relative_intensity": 0, "raman_active": true, "kinetic_energy": "O 38%, N 36%", "motion": "turns C₃O₃N₃ groups"}, {"frequency_cm-1": 206, "symmetry": "A2", "relative_intensity": null, "raman_active": false, "kinetic_energy": "O 40%, N 31%, C 20%", "motion": "turns C₃O₃N₃ groups"}, {"frequency_cm-1": 221, "symmetry": "A1 (∥ c)", "relative_intensity": 0, "raman_active": true, "kinetic_energy": "N 34%, O 33%, C 25%", "motion": "shifts C₃O₃N₃ groups"}, {"frequency_cm-1": 223, "symmetry": "E (⊥ c)", "relative_intensity": 2, "raman_active": true, "kinetic_energy": "N 43%, O 39%"}, {"frequency_cm-1": 237, "symmetry": "E (⊥ c)", "relative_intensity": 0, "raman_active": true, "kinetic_energy": "O 56%, N 28%", "motion": "turns C₃O₃N₃ groups"}, {"frequency_cm-1": 258, "symmetry": "E (⊥ c)", "relative_intensity": 3, "raman_active": true, "kinetic_energy": "N 59%, O 31%", "motion": "bends C₃O₃N₃ groups"}, {"frequency_cm-1": 260, "symmetry": "A1 (∥ c)", "relative_intensity": 7, "raman_active": true, "kinetic_energy": "O 71%, N 23%", "motion": "bends C₃O₃N₃ groups"}, {"frequency_cm-1": 272, "symmetry": "E (⊥ c)", "relative_intensity": 1, "raman_active": true, "kinetic_energy": "O 51%, N 45%", "motion": "bends C₃O₃N₃ groups"}, {"frequency_cm-1": 279, "symmetry": "A2", "relative_intensity": null, "raman_active": false, "kinetic_energy": "O 65%, N 29%", "motion": "bends C₃O₃N₃ groups"}, {"frequency_cm-1": 295, "symmetry": "E (⊥ c)", "relative_intensity": 0, "raman_active": true, "kinetic_energy": "N 69%, O 28%", "motion": "bends C₃O₃N₃ groups"}, {"frequency_cm-1": 299, "symmetry": "A2", "relative_intensity": null, "raman_active": false, "kinetic_energy": "O 72%, N 24%", "motion": "bends C₃O₃N₃ groups"}, {"frequency_cm-1": 317, "symmetry": "A1 (∥ c)", "relative_intensity": 0, "raman_active": true, "kinetic_energy": "O 64%, N 31%", "motion": "bends C₃O₃N₃ groups"}, {"frequency_cm-1": 456, "symmetry": "E (⊥ c)", "relative_intensity": 0, "raman_active": true, "kinetic_energy": "O 83%", "motion": "bends C₃O₃N₃ groups"}, {"frequency_cm-1": 457, "symmetry": "E (⊥ c)", "relative_intensity": 0, "raman_active": true, "kinetic_energy": "O 83%", "motion": "bends C₃O₃N₃ groups"}, {"frequency_cm-1": 476, "symmetry": "E (⊥ c)", "relative_intensity": 0, "raman_active": true, "kinetic_energy": "O 86%", "motion": "bends C₃O₃N₃ groups"}, {"frequency_cm-1": 482, "symmetry": "E (⊥ c)", "relative_intensity": 0, "raman_active": true, "kinetic_energy": "O 85%", "motion": "bends C₃O₃N₃ groups"}, {"frequency_cm-1": 614, "symmetry": "E (⊥ c)", "relative_intensity": 0, "raman_active": true, "kinetic_energy": "N 47%, O 29%, C 23%", "motion": "bends C₃O₃N₃ groups"}, {"frequency_cm-1": 615, "symmetry": "E (⊥ c)", "relative_intensity": 0, "raman_active": true, "kinetic_energy": "N 47%, O 29%, C 24%", "motion": "bends C₃O₃N₃ groups"}, {"frequency_cm-1": 622, "symmetry": "E (⊥ c)", "relative_intensity": 0, "raman_active": true, "kinetic_energy": "N 47%, O 30%, C 23%", "motion": "bends C₃O₃N₃ groups"}, {"frequency_cm-1": 623, "symmetry": "E (⊥ c)", "relative_intensity": 2, "raman_active": true, "kinetic_energy": "N 47%, O 30%, C 23%", "motion": "bends C₃O₃N₃ groups"}, {"frequency_cm-1": 715, "symmetry": "A1 (∥ c)", "relative_intensity": 0, "raman_active": true, "kinetic_energy": "O 75%, C 23%", "motion": "bends C₃O₃N₃ groups"}, {"frequency_cm-1": 715, "symmetry": "A2", "relative_intensity": null, "raman_active": false, "kinetic_energy": "O 73%, C 24%", "motion": "bends C₃O₃N₃ groups"}, {"frequency_cm-1": 722, "symmetry": "A1 (∥ c)", "relative_intensity": 0, "raman_active": true, "kinetic_energy": "O 71%, C 24%", "motion": "bends C₃O₃N₃ groups"}, {"frequency_cm-1": 722, "symmetry": "A2", "relative_intensity": null, "raman_active": false, "kinetic_energy": "O 72%, C 23%", "motion": "bends C₃O₃N₃ groups"}, {"frequency_cm-1": 741, "symmetry": "A1 (∥ c)", "relative_intensity": 0, "raman_active": true, "kinetic_energy": "C 37%, O 34%, N 28%", "motion": "bends C₃O₃N₃ groups"}, {"frequency_cm-1": 744, "symmetry": "A2", "relative_intensity": null, "raman_active": false, "kinetic_energy": "C 37%, O 35%, N 28%", "motion": "bends C₃O₃N₃ groups"}, {"frequency_cm-1": 751, "symmetry": "A1 (∥ c)", "relative_intensity": 0, "raman_active": true, "kinetic_energy": "C 37%, O 35%, N 28%", "motion": "bends C₃O₃N₃ groups"}, {"frequency_cm-1": 753, "symmetry": "A2", "relative_intensity": null, "raman_active": false, "kinetic_energy": "C 37%, O 36%, N 27%", "motion": "bends C₃O₃N₃ groups"}, {"frequency_cm-1": 792, "symmetry": "E (⊥ c)", "relative_intensity": 0, "raman_active": true, "kinetic_energy": "C 85%", "motion": "bends C₃O₃N₃ groups"}, {"frequency_cm-1": 804, "symmetry": "E (⊥ c)", "relative_intensity": 0, "raman_active": true, "kinetic_energy": "C 84%", "motion": "bends C₃O₃N₃ groups"}, {"frequency_cm-1": 807, "symmetry": "E (⊥ c)", "relative_intensity": 0, "raman_active": true, "kinetic_energy": "C 84%", "motion": "bends C₃O₃N₃ groups"}, {"frequency_cm-1": 819, "symmetry": "E (⊥ c)", "relative_intensity": 0, "raman_active": true, "kinetic_energy": "C 84%", "motion": "bends C₃O₃N₃ groups"}, {"frequency_cm-1": 828, "symmetry": "A1 (∥ c)", "relative_intensity": 10, "raman_active": true, "kinetic_energy": "C 65%, N 32%", "motion": "bends C₃O₃N₃ groups"}, {"frequency_cm-1": 843, "symmetry": "A2", "relative_intensity": null, "raman_active": false, "kinetic_energy": "C 65%, N 31%", "motion": "bends C₃O₃N₃ groups"}, {"frequency_cm-1": 846, "symmetry": "A2", "relative_intensity": null, "raman_active": false, "kinetic_energy": "C 65%, N 31%", "motion": "bends C₃O₃N₃ groups"}, {"frequency_cm-1": 855, "symmetry": "A1 (∥ c)", "relative_intensity": 0, "raman_active": true, "kinetic_energy": "C 66%, N 31%", "motion": "bends C₃O₃N₃ groups"}, {"frequency_cm-1": 999, "symmetry": "A1 (∥ c)", "relative_intensity": 0, "raman_active": true, "kinetic_energy": "N 97%", "motion": "stretches C–N symmetrically"}, {"frequency_cm-1": 1002, "symmetry": "A2", "relative_intensity": null, "raman_active": false, "kinetic_energy": "N 97%", "motion": "stretches C–N symmetrically"}, {"frequency_cm-1": 1009, "symmetry": "A1 (∥ c)", "relative_intensity": 0, "raman_active": true, "kinetic_energy": "N 98%", "motion": "stretches C–N symmetrically"}, {"frequency_cm-1": 1010, "symmetry": "A2", "relative_intensity": null, "raman_active": false, "kinetic_energy": "N 98%", "motion": "stretches C–N symmetrically"}, {"frequency_cm-1": 1146, "symmetry": "E (⊥ c)", "relative_intensity": 0, "raman_active": true, "kinetic_energy": "N 64%, O 27%", "motion": "stretches C–N"}, {"frequency_cm-1": 1147, "symmetry": "E (⊥ c)", "relative_intensity": 0, "raman_active": true, "kinetic_energy": "N 65%, O 26%", "motion": "stretches C–N"}, {"frequency_cm-1": 1148, "symmetry": "E (⊥ c)", "relative_intensity": 22, "raman_active": true, "kinetic_energy": "N 64%, O 27%", "motion": "stretches C–N"}, {"frequency_cm-1": 1149, "symmetry": "E (⊥ c)", "relative_intensity": 0, "raman_active": true, "kinetic_energy": "N 65%, O 27%", "motion": "stretches C–N"}, {"frequency_cm-1": 1254, "symmetry": "A2", "relative_intensity": null, "raman_active": false, "kinetic_energy": "N 53%, C 47%", "motion": "stretches C–N antisymmetrically"}, {"frequency_cm-1": 1256, "symmetry": "A1 (∥ c)", "relative_intensity": 0, "raman_active": true, "kinetic_energy": "N 53%, C 46%", "motion": "stretches C–N antisymmetrically"}, {"frequency_cm-1": 1260, "symmetry": "A1 (∥ c)", "relative_intensity": 0, "raman_active": true, "kinetic_energy": "N 53%, C 47%", "motion": "stretches C–N antisymmetrically"}, {"frequency_cm-1": 1262, "symmetry": "A2", "relative_intensity": null, "raman_active": false, "kinetic_energy": "N 53%, C 47%", "motion": "stretches C–N antisymmetrically"}, {"frequency_cm-1": 1409, "symmetry": "E (⊥ c)", "relative_intensity": 51, "raman_active": true, "kinetic_energy": "C 72%, O 18%", "motion": "stretches C–O"}, {"frequency_cm-1": 1428, "symmetry": "E (⊥ c)", "relative_intensity": 8, "raman_active": true, "kinetic_energy": "C 72%, O 17%", "motion": "stretches C–O"}, {"frequency_cm-1": 1432, "symmetry": "E (⊥ c)", "relative_intensity": 89, "raman_active": true, "kinetic_energy": "C 71%, O 18%", "motion": "stretches C–O"}, {"frequency_cm-1": 1456, "symmetry": "E (⊥ c)", "relative_intensity": 59, "raman_active": true, "kinetic_energy": "C 72%, O 18%", "motion": "stretches C–O"}, {"frequency_cm-1": 1484, "symmetry": "E (⊥ c)", "relative_intensity": 14, "raman_active": true, "kinetic_energy": "C 64%, N 33%", "motion": "stretches C–N"}, {"frequency_cm-1": 1506, "symmetry": "E (⊥ c)", "relative_intensity": 100, "raman_active": true, "kinetic_energy": "C 63%, N 35%", "motion": "stretches C–N"}, {"frequency_cm-1": 1511, "symmetry": "E (⊥ c)", "relative_intensity": 85, "raman_active": true, "kinetic_energy": "C 63%, N 35%", "motion": "stretches C–N"}, {"frequency_cm-1": 1515, "symmetry": "E (⊥ c)", "relative_intensity": 3, "raman_active": true, "kinetic_energy": "C 62%, N 37%", "motion": "stretches C–N"}, {"frequency_cm-1": 1537, "symmetry": "A1 (∥ c)", "relative_intensity": 0, "raman_active": true, "kinetic_energy": "C 78%, O 21%", "motion": "stretches C–O"}, {"frequency_cm-1": 1555, "symmetry": "A2", "relative_intensity": null, "raman_active": false, "kinetic_energy": "C 78%, O 21%", "motion": "stretches C–O"}, {"frequency_cm-1": 1571, "symmetry": "A1 (∥ c)", "relative_intensity": 0, "raman_active": true, "kinetic_energy": "C 78%, O 21%", "motion": "stretches C–O"}, {"frequency_cm-1": 1576, "symmetry": "A2", "relative_intensity": null, "raman_active": false, "kinetic_energy": "C 78%, O 22%", "motion": "stretches C–O"}]}, "ground_state": {"method": "r²SCAN", "program": "dft", "energy_above_hull_meV_per_atom": 0, "magnetic_order": "none"}, "notes_on_the_results": {"notes": ["The second strongest line, at 1432 cm⁻¹, is 89% as strong as the strongest, so a small error could make them change places.", "The Born charges, as means over directions and each element's atoms, are 2.63 for Sr, 1.84 for C, −1.69 for O and −1.47 for N. A line's dipole needn't follow from the mean Born charges, since their principal values run from 0.41 to 3.21 for C, from −2.98 to −0.91 for O and from −2.49 to −0.52 for N.", "The stiffness against its softest strain is too small, or too uncertain, to tell whether the structure is mechanically stable."]}, "run_times": {"this_property": ["r²SCAN DFPT Γ-point phonons, permittivity and Born charges with their ground state (42 atoms, 3×3×3 k-mesh, further k-points of its own for the field's response): 3.0 min on 16 vCPUs (AMD EPYC)."]}}